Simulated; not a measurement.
{"formula": "Bi2ZnFeO6", "space_group": "R3", "property": "a calculation that gave no result", "of": {"calculation": "the spins' linear response", "settings": {"transition": "Néel", "functional": "r2SCAN"}}, "method": {"name": "the spins' linear response, for the crystal as relaxed in r²SCAN+U (U = 2.5 eV on Fe)", "program": "dft"}, "notes": ["The remaining notes are on the crystal's structure and ground state.", "In our tests on oxides, the gap in r²SCAN with a U missed measured ones by 0.5 eV on average, and was about as often too wide as too narrow.", "r²SCAN+U can choose the wrong magnetic order, or give one to a crystal that really has none."], "caution": "The crystal's structure or ground state is in some doubt; see the notes after the results.", "structure": {"cell": {"a": 5.564, "c": 14.193}, "sites": [["Bi", "3a", 0, 0, 0], ["Bi", "3a", 0, 0, 0.4926], ["Zn", "3a", 0, 0, 0.2193], ["Fe", "3a", 0, 0, 0.7141], ["O", "9b", 0.0723, 0.7097, 0.2794], ["O", "9b", 0.0902, 0.3484, 0.7766]], "relaxed_in": "r²SCAN+U (U = 2.5 eV on Fe)", "starting_structure": "a calculated one from the Alexandria database"}, "ground_state": {"method": "r²SCAN+U", "program": "dft", "energy_above_hull_meV_per_atom": 88, "magnetic_order": "antiferromagnetic", "kind_of_order_is_decided_in_this_method": false}, "notes_on_the_results": {"notes": ["The calculation in r²SCAN gave no ordering temperature. The response leaves out the U with which the crystal was relaxed. The response couldn't be completed, as happens where a moment dies on the finer mesh or the state is unstable, so there are no values.", "The remaining notes are on the crystal's structure and ground state.", "The magnetic order is undecided, since the states that were compared may fill their orbitals differently.", "In its magnetic order, a distortion strains the crystal by up to 0.5% and shifts atoms by up to 0.02 Å, which is averaged out in the structure that is given."]}, "run_times": {"this_calculation": ["r²SCAN single point (20 atoms, 75 k-points, spin-polarised, light settings): 36 s on 16 vCPUs (AMD EPYC).", "r²SCAN single point with exchange couplings, stopped by an error (20 atoms, 108 k-points, spin-polarised): 6.1 min on 16 vCPUs (AMD EPYC).", "Together these used 1.8 vCPU-hours."]}}